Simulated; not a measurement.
{"formula": "La4N2S3", "space_group": "C2/c", "property": "effective masses", "method": {"name": "r²SCAN without spin–orbit coupling or phonons, as the bare bands' conductivity masses, averaged over each edge's carriers at 300 K", "program": "The DFT code and BoltzTraP2 26.3.1", "known_error": "In our tests against HSE06 with spin–orbit coupling, r²SCAN's mean masses were 8% off for the electrons of 12 semiconductors and 13% off for the holes of nine, which were mostly too light."}, "notes": ["A carrier's mass is the harmonic mean over directions.", "The distance to the next band is the least at one k-point, among the states within 0.1 eV of the edge.", "Coordinates of k are in the reciprocal axes of the conventional cell.", "The remaining notes are on the crystal's structure and ground state.", "The gap in r²SCAN is typically 20 to 30% too narrow, by our tests."], "values": {"electron_mass_mₑ": 1.1, "electron_masses_by_direction_mₑ": {"at 9° from [101]": 0.77, "at 28° from [10−1]": 0.85, "along b": 3.8}, "electron_density_of_states_mass_mₑ": 1.9, "effective_density_of_conduction_states_at_300_K_per_cm3": 6.8e+19, "conduction_bottom_at": "near k = (0, 0.45, 0)", "distance_to_the_next_conduction_band_eV": 0.37, "hole_mass_mₑ": 2.3, "hole_masses_by_direction_mₑ": {"along b": 1.7, "at 5° from a": 2.5, "at 5° from the normal to the ab plane": 3.3}, "hole_density_of_states_mass_mₑ": 5.0, "effective_density_of_valence_states_at_300_K_per_cm3": 2.8e+20, "valence_top_at": "near k = (0.21, 0.67, −0.18)", "distance_to_the_next_valence_band_eV": 0.0}, "structure": {"cell": {"a": 12.999, "b": 10.131, "c": 6.498, "beta": 90.67}, "sites": [["La", "8f", 0.1226, 0.1774, 0.4675], ["La", "8f", 0.1608, 0.4183, 0.9333], ["N", "8f", 0.2038, 0.3739, 0.5874], ["S", "4e", 0, 0.4021, 0.25], ["S", "8f", 0.1177, 0.1303, 0.972]], "relaxed_in": "r²SCAN", "starting_structure": "a calculated one from the Alexandria database"}, "ground_state": {"method": "r²SCAN", "program": "dft", "energy_above_hull_meV_per_atom": 0, "magnetic_order": "none"}, "run_times": {"this_property": ["r²SCAN single point with band energies, 6 runs (18 atoms, 24 k-points): from 13 s (bands at 29 k-points) to 38 s (bands at 320 k-points) on 16 vCPUs (AMD EPYC), summing to 2.4 min.", "r²SCAN single point with band energies (18 atoms, 24 k-points, bands at 2 k-points): 16 s on 4 vCPUs (AMD EPYC).", "BoltzTraP2, band interpolation and Boltzmann transport (18 atoms, 8 bands, 569 irreducible k-points): 16 s on 4 vCPUs (Intel Xeon).", "Together these used 41 vCPU-minutes."]}}